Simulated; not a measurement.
{"fragment": "Ir(CH2CHCH)", "formula": "IrC3H4", "face": "Ir(211)", "about": "Part of a network of reactions for the thermal atomic layer deposition of Ir on itself. The slab was cut from the crystal at rev-vdW-DF2's lattice (a = 3.859 Å), and is 8.5 Å thick, with its lowest 50% of atoms held. It has (111) terraces three atoms wide, between (100) steps. In rev-vdW-DF2's tests of this slab with Cl, CO and an adatom, a finer k-mesh than the energies' moved an energy of adsorption by up to 0.008 eV (0.4%), a wider cell (where the site was the same) by 0.009 eV (0.5%), and more held layers by 0.02 eV (1.2%), where the percentages are of those energies' mean size.", "method": "Plane-wave PAW DFT. rev-vdW-DF2 made the structures and vibrations, from starts that learned potentials proposed, and r²SCAN+rVV10, optB88-vdW and RPBE are single points on those structures. optB88-vdW is close kin to rev-vdW-DF2, so their agreement shows little, and RPBE has no dispersion, so it binds large fragments too weakly. A star marks what is adsorbed. Each fragment is alone in its cell on a clean face, where a film that grows is crowded and rough. Energies are electronic, with no zero-point energy unless they say so. The slab is Ir72, with its lowest 36 atoms held, in a cell of 1.09 nm² by 25 Å, with a dipole correction. Its k-mesh is 2×2 shifted for structures and 3×3 shifted for energies, which are extrapolated from a Gaussian smearing of 0.2 eV. Each energy had a search for lower electronic states. rev-vdW-DF2's also tested for a magnet, and the other methods have spin only where it found one. Free molecules and solids were relaxed in rev-vdW-DF2 too, in cells and meshes of their own, and each method has one cutoff for them and the slab. Atoms count as bonded within 1.22 times the sum of their covalent radii plus 0.1 Å, and hollows of different stacking aren't told apart. Wavenumbers are with the slab held still, so by the reduced mass the stretch of a bond to one of its atoms is too low, by up to about half where that atom is much the lighter.", "search": "The learned potential PET-MAD relaxed 112 starts, which were made by docking it at random sites. It then tried 64 changes to the lowest. Another learned potential relaxed 144 more starts. DFT relaxed 5 of the proposed structures.", "known_errors": ["Against 9 binding energies of H, O and small molecules on Ru, Rh and Ir, derived from measurements, the mean absolute error was 0.33 eV (29% of the mean size) in rev-vdW-DF2, 0.49 (43%) in r²SCAN+rVV10, 0.33 (29%) in optB88-vdW and 0.29 (25%) in RPBE. In rev-vdW-DF2, all of them were too strong. RPBE's error is mostly that of NH₃ and two alkanes, which it binds too weakly or not at all. In rev-vdW-DF2, 7 differences between them of over 0.2 eV (0.61 on average) were 25% off, and 100% had the right sign. So rev-vdW-DF2 missed our pass mark (0.2 eV and 25%, with differences under 50% off and 85% right in sign). Trends between faces are barely tested. No measured case had a halogen, a precursor or a large ligand, or was on Mo or a compound.", "In all 26 whole reactions that were checked against tabulated enthalpies (of metal halides, carbonyls and RuO₄), all four methods put the way from the gaseous precursor to the film too far uphill, by a mean 1.6 to 1.9 eV a molecule (47% to 57% of the mean size). Their spread doesn't show this error, and how it's shared among the steps is unknown.", "A random 75 early fragments were searched again, about three times as hard and from another seed. In rev-vdW-DF2 that found a state over 0.1 eV lower (3% of a mean formation energy) in 6 of them, by at most 0.8 eV. The larger ones among them had had about 50 to 65 starts on PET-MAD, where later ones have 112."], "first_starts_that_became_something_else_on_PET-MAD": {"Ir(CH2CHC)* + H*": 1, "Ir(CH2CH)(CH)*": 1, "Ir* + CH2CHCH*": 1}, "formation_energy_eV": {"reaction": "Ir(solid) + 3 CH4(g) → Ir(CH2CHCH)* + 4 H2(g)", "rev-vdW-DF2": 1.96, "r²SCAN+rVV10": 2.1, "optB88-vdW": 1.98, "RPBE": 2.95, "range": "0.99 eV, 44% of their mean size (0.14 eV without RPBE)", "signs": "agree"}, "in_rev-vdW-DF2": {"bonded": "Ir to 5 Ir; C to 2 Ir", "bonds_to_the_slab_Å": {"Ir1–Ir(s)": [2.6, 2.63, 2.65, 2.68, 2.77], "C2–Ir(s)": [2.08, 2.08]}, "own_bonds_Å": {"C2–H3": 1.1, "Ir1–C4": 2.25, "C2–C4": 1.49, "C4–H5": 1.1, "Ir1–C6": 2.15, "C4–C6": 1.43, "C6–H7": 1.1, "C6–H8": 1.09}, "bader_charge_e": -0.13, "bader_charges_e": {"Ir1": 0.11, "C2": -0.28, "H3": 0.06, "C4": -0.06, "H5": 0.07, "C6": -0.12, "H7": 0.04, "H8": 0.05}, "work_function_eV": {"clean": 5.53, "with_it": 4.99}, "d_band_centre_of_the_bonded_atoms_when_clean_eV": -2.07, "largest_move_of_a_slab_atom_Å": 0.12, "wavenumbers_cm-1": "84 96 112 137 204 251 370 420 471 588 684 724 861 906 916 1061 1117 1179 1321 1428 2936 2984 2996 3081", "poses_and_their_eV_above_it_on_the_structures_mesh": [["Ir to 5 Ir; C to 2 Ir", 0.0], ["Ir to 5 Ir; C to 1 Ir (×2)", 0.07], ["Ir to 5 Ir; C to 1 Ir", 0.21], ["Ir to 5 Ir; C to 1 Ir (×3)", 0.25]], "structure_Å": "Ir1 0.00 0.00 0.82; C2 -2.97 0.38 1.57; H3 -3.44 -0.14 2.42; C4 -1.68 1.05 1.88; H5 -1.57 2.09 1.56; C6 -0.71 0.51 2.78; H7 -0.95 -0.40 3.34; H8 -0.01 1.19 3.28; Ir(s) -0.86 0.94 -1.44; Ir(s) 1.28 -0.82 -1.32; Ir(s) 1.58 1.75 -0.63; Ir(s) -2.36 -0.93 0.06; Ir(s) -0.20 -2.55 0.03; Ir(s) -4.36 0.85 0.09"}, "run_times": ["a search for a fragment's poses with the learned potential PET-MAD (80 atoms): 595 s on 16 vCPUs (AMD EPYC).", "relaxations with a learned potential, and not DFT (80 atoms): 35 s on one shared H100.", "rev-vdW-DF2 relaxation of a slab, 6 runs (72 to 80 atoms): 37 to 419 s each on 16 vCPUs (AMD EPYC, Intel Xeon).", "rev-vdW-DF2 single point on a slab, with a search for lower electronic states, 4 runs (72 to 80 atoms): 23 to 357 s each on 16 vCPUs (AMD EPYC).", "r²SCAN+rVV10 single point on a slab, with a search for lower electronic states, 2 runs (72 to 80 atoms): 120 to 201 s each on 16 vCPUs (AMD EPYC).", "optB88-vdW single point on a slab, with a search for lower electronic states, 2 runs (72 to 80 atoms): 48 to 66 s each on 16 vCPUs (AMD EPYC).", "RPBE single point on a slab, with a search for lower electronic states, 2 runs (72 to 80 atoms): 37 to 82 s each on 16 vCPUs (AMD EPYC, Intel Xeon).", "rev-vdW-DF2 force constants of an adsorbate by finite differences in the DFT code, 2 runs (80 atoms): 425 to 526 s each on 16 vCPUs (AMD EPYC)."]}